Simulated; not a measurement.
{"formula": "Rb2K6Au2O", "space_group": "P-31m", "property": "orbital make-up of the electronic states", "method": {"name": "r²SCAN, with Löwdin's projections of the states", "program": "our DFT code", "known_error": "In our tests on 61 crystals, our DFT code and VASP agreed within 0.05 eV on a centre and 1 point on a share nine times in ten, but another choice of orbitals often changes a share by 10 to 60% of itself, and typically moves a centre by 0.1 eV, or by 0.3 for an early metal's d and 0.7 for a metal's p."}, "notes": ["Our DFT code projects the states on free atoms' orbitals, made orthogonal by Löwdin's method, and our own script averages over energy, so counts and shares are approximate.", "A shell's centre is the mean energy of the middle 80% of its filled states, over all its element's atoms, and its marks are the means around their 10% and 90% points. Its count includes its share of the bonds, so a formally empty shell has one too.", "What a shell has below the lowest energy that is counted, as in the 2s bands of N, O and F, is left out, so its count can be short.", "Energies are from the Fermi level, and states are counted down to −12 eV, or −17 for Rb 4p and K 3p. A shell may have gaps between its marks, so its centre is a mean and needn't be a level. Weight in a distant band can pull a mark far out, and the centre too.", "Densities of states are of both spins, and are converged to about 5%, except beside narrow peaks and in dips. Those at the Fermi level are averaged over about 0.1 eV, so beside a steep edge they take in its tail.", "The empty d shells of Rb and K aren't projected on, though those of Ca, Sr and Ba are. So the other atoms' figures take in part of that weight, and can read up to about a fifth higher than they would beside one of those three.", "These states are calculated without spin–orbit coupling, which would split Au 5d and Rb 4p."], "caution": "Some of these results are doubtful; see the notes after them.", "structure": {"cell": {"a": 8.411, "c": 8.383}, "sites": [["Rb", "2c", "1/3", "2/3", 0], ["K", "6k", 0.2629, 0, 0.3353], ["Au", "2d", "1/3", "2/3", 0.5], ["O", "1b", 0, 0, 0.5]], "relaxed_in": "r²SCAN", "starting_structure": "a calculated one from the Alexandria database"}, "values": {"filled_shells": {"Rb 4p": {"electrons_per_atom": 6.0, "centre_eV": -13.7, "lower_mark_eV": -13.7, "upper_mark_eV": -13.7}, "K 3p": {"electrons_per_atom": 5.9, "centre_eV": -15.69, "lower_mark_eV": -15.9, "upper_mark_eV": -15.5}, "Au 5d": {"electrons_per_atom": 9.9, "centre_eV": -4.1, "lower_mark_eV": -4.2, "upper_mark_eV": -4.0}, "O 2p": {"electrons_per_atom": 5.4, "centre_eV": -2.16, "lower_mark_eV": -2.2, "upper_mark_eV": -2.1}}, "states_at_the_fermi_level_per_eV_per_atom": 0.46, "mean_states_per_eV_per_atom_in_ranges_from_the_fermi_level": {"−1.5 to 0 eV": 0.24, "−0.3 to 0 eV": 0.38, "0 to 0.3 eV": 0.6, "0 to 1.5 eV": 0.62}, "shares_at_the_fermi_level_percent": {"O 2p": 2, "the rest": 97}, "states_at_the_fermi_level_per_eV_per_atom_of_its_element": {"Au 5d": 0.006, "O 2p": 0.11}}, "ground_state": {"method": "r²SCAN", "program": "our DFT code", "energy_above_hull_meV_per_atom": 58, "magnetic_order": "none"}, "notes_on_the_results": {"notes": ["Within 1.5 eV of the Fermi level the density of states, per eV and atom and averaged over about 0.1 eV, is highest (0.76) at +0.45 eV. Unaveraged, it is under 0.002, as in a gap or a very light band, from about −2.14 to −1.44 eV.", "The rest of the states lies in shells that aren't named, such as most elements' outer s, or in no orbital, as between the atoms. At the Fermi level it is so large that the named shells are a poor description. Most metals' empty p shells aren't projected on, so their neighbours' counts and shares take in part of that weight.", "The remaining notes are on the crystal's structure and ground state.", "The crystal's relaxation began in space group C2/m with 11 atoms in the primitive cell, and ended within 0.03 Å of the higher symmetry of space group P-31m."]}, "run_times": {"this_property": ["Our DFT code, r²SCAN single point with density of states (11 atoms, 5×5×5 k-mesh, 648-point k-mesh for the density of states): 25 s on 16 vCPUs (AMD EPYC)."]}}